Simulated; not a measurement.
{"formula": "Sr3Cu2RhO9", "space_group": "P-3m1", "property": "refractive index and optical absorption", "method": {"name": "r²SCAN by independent particles, moved to HSE06's gap, without excitons, local fields, phonons or spin–orbit coupling", "program": "dft", "known_error": "We have no test on magnets, and in our tests on 54 other crystals with direct gaps over 1.2 eV, it missed the refractive index measured below the gap by 3% on average."}, "notes": ["The onsets share the error of HSE06's gap. In our tests on 44 magnetic insulators of 3d metals, HSE06 missed the measured gap, mostly an edge of absorption, by 0.7 eV on average, and was usually too wide.", "The remaining notes are on the crystal's structure and ground state.", "r²SCAN can choose the wrong magnetic order, or give one to a crystal that really has none."], "caution": "Some of these results are doubtful; see the notes after them.", "values": {"refractive_index_at_long_wavelengths": 4.18, "electronic_permittivity": 17.4, "refractive_index_at_589_nm": 3.47, "refractive_index_at_589_nm_by_polarisation": {"across c": 3.34, "along c": 3.72}, "birefringence_at_long_wavelengths": 0.262, "birefringence_at_589_nm": 0.378, "abbe_number": null, "onset_of_direct_absorption_at_1_per_μm_eV": 1.12, "onset_above_band_gap_eV": 0.1, "onset_of_direct_absorption_at_10_per_μm_eV": 1.22, "direct_absorption_at_589_nm_per_μm": 74, "efficiency_of_an_ideal_solar_cell_0.5_μm_thick_by_direct_absorption_percent": 29.4}, "structure": {"cell": {"a": 5.476, "c": 6.751}, "sites": [["Sr", "1a", 0, 0, 0], ["Sr", "2d", "1/3", "2/3", 0.3238], ["Cu", "2d", "1/3", "2/3", 0.8426], ["Rh", "1b", 0, 0, 0.5], ["O", "3e", 0.5, 0, 0], ["O", "6i", 0.1655, 0.8345, 0.6636]], "relaxed_in": "r²SCAN", "starting_structure": "a calculated one from the Alexandria database"}, "ground_state": {"method": "r²SCAN", "program": "dft", "energy_above_hull_meV_per_atom": 48, "magnetic_order": "antiferromagnetic"}, "notes_on_the_results": {"notes": ["Every transition is moved up by 0.70 eV, which makes the least direct gap 1.11 eV, as in HSE06. The band gap in HSE06 is 1.02 eV, and without phonons nothing is absorbed between the two.", "The transition across r²SCAN's least direct gap is weak: its Kane energy 2|p|²/m is 0.03 eV, as a mean over polarisations (0.05 across c and 0.00 along c). No transition at that point up to 3.0 eV higher has a mean Kane energy of 1 eV.", "The polarisations' onsets lie close together: their spread, from where one reaches 1 per μm to where all do, is 0.04 eV.", "Up to 8 eV, the mean ε₂, smoothed by 0.1 eV, has peaks of 30 at 1.5 eV and 4.1 at 4.7 eV.", "Light of 589 nm lies above the direct gap, so the index there is the real part of a complex one, which we haven't tested and which can change fast with the wavelength. The mean index doesn't rise from 656 nm to 486, where it is 4.30 and 2.12, so it has no Abbe number.", "Sunlight (AM1.5G) offers 46.9 mA/cm² above the band gap of 1.02 eV, of which a film 500 nm thick on a mirror, with no reflection at its front, absorbs 43.7 by direct transitions. With only the radiative loss of a perfect absorber with that gap, a film's efficiency would be 29.4%. That is as uncertain as the absorption near the edge.", "The shift exceeds the gap that it corrects, so the strength of the absorption near the edge is uncertain. Where that absorption is strong, the index is uncertain too, even at long wavelengths. In a magnet one shift for all transitions is crude, and those within an ion's own shell, which colour many such crystals, are missing.", "HSE06 can hold up moments and open a false gap in a compound of a 4d or 5d metal that is really a metal, as many ruthenates and molybdates are.", "The remaining notes are on the crystal's structure and ground state.", "Without a U, the gap in r²SCAN of a compound with moments on an open d shell can be several times too narrow.", "The ground state leaves out spin–orbit coupling, which is strong on Rh, and can change or remove the moments, and with them the order and any gap."]}, "run_times": {"this_property": ["HSE06 single point with band energies (30 atoms, 36 k-points, bands at 5 k-points, spin-polarised): 3.0 min on 16 vCPUs (Intel Xeon).", "r²SCAN single point with independent-particle optics (30 atoms, 243 k-points, 259 bands, k·p interpolation between the k-points, spin-polarised): 68 s on 16 vCPUs (AMD EPYC).", "r²SCAN single point with independent-particle optics (30 atoms, 243 k-points, 1 k-point for the optics, 74 empty bands, spin-polarised): 30 s on 16 vCPUs (AMD EPYC).", "Together these used 73 vCPU-minutes."]}}